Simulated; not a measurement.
{"formula": "Ba2SrCaAg", "space_group": "P4/mmm", "property": "relaxed structure and formation energy", "method": {"name": "r²SCAN", "program": "dft", "known_error": "On alloys and other crystals with few anions or none in our tests, it missed measured formation enthalpies by 0.05 eV per atom and volumes by 1.5% on average. Its competing phases and elements may have used any of our builds. Put on one zero, their energies agreed within 0.13 meV per atom in nine of ten, but about one magnetic run in fifty ended in another state."}, "notes": ["A learned potential took the relaxation's first steps, and DFT finished it. No distortion of lower symmetry was looked for, except any that an order of spins or orbitals brings, so the crystal may be unstable against one.", "The hull is built from a list of measured and predicted phases of these elements, in the same method. Most of those were relaxed by a learned potential and then loosely by DFT, which in a few left the potential's cell as it was.", "In our tests the cohesive energies of 22 transition metals missed by 0.4 eV per atom on average, and a compound carries its elements' errors in proportion.", "The states at the Fermi level are averaged over about 0.1 eV.", "The formation energy is relative to bcc Ba, fcc Sr (ferromagnetic in r²SCAN, unlike the real metal; the moments lower that metal by about 8 meV per Sr atom), fcc Ca and fcc Ag.", "Our list of phases has no other structure of this formula, so none was compared."], "structure": {"cell": {"a": 6.53, "c": 6.067}, "sites": [["Ba", "2e", 0, 0.5, 0.5], ["Sr", "1a", 0, 0, 0], ["Ca", "1c", 0.5, 0.5, 0], ["Ag", "1d", 0.5, 0.5, 0.5]], "relaxed_in": "r²SCAN", "before_relaxation": {"source": "a calculated one from the Alexandria database", "space_group": "P4/mmm", "cell": {"a": 6.555, "c": 6.011}, "sites": [["Ba", "2e", 0, 0.5, 0.5], ["Sr", "1a", 0, 0, 0], ["Ca", "1c", 0.5, 0.5, 0], ["Ag", "1d", 0.5, 0.5, 0.5]]}}, "values": {"formation_energy_eV_per_atom": -0.062, "energy_above_hull_meV_per_atom": 78, "cohesive_energy_eV_per_atom": 2.23, "band_gap_eV": 0.0, "states_at_fermi_level_per_eV_per_atom": 0.78, "unenhanced_sommerfeld_coefficient_mJ_per_K2_per_mol_of_atoms": 1.84, "density_g_per_cm3": 3.27, "volume_Å3_per_atom": 51.74, "magnetic_order": "none", "dimensions_of_bonding": 3, "is_polar": false, "nearest_neighbours_Å": {"Ca–Ag": 3.03, "Ba–Ag": 3.26, "Ba–Sr": 4.46}, "neighbours": {"Ba": "2 Ag at 3.26 Å (180° apart), 4 Sr at 4.46 Å and 4 Ca at 4.46 Å", "Sr": "8 Ba at 4.46 Å", "Ca": "2 Ag at 3.03 Å (180° apart)", "Ag": "2 Ca at 3.03 Å and 4 Ba at 3.26 Å"}, "lowest_mixture_of_other_formulas": [{"formula": "Ba13Sr2", "space_group": "P-1", "share_of_atoms": 0.457, "formation_energy_eV_per_atom": -0.022, "structure_is_from": "Alexandria"}, {"formula": "Sr2Ca3Ag4", "space_group": "P2_1/c", "share_of_atoms": 0.327, "formation_energy_eV_per_atom": -0.283, "structure_is_from": "Alexandria"}, {"formula": "Ca5Ag3", "space_group": "I4/mcm", "share_of_atoms": 0.145, "formation_energy_eV_per_atom": -0.257, "structure_is_from": "the Materials Project"}, {"formula": "BaSr17", "space_group": "C2/m", "share_of_atoms": 0.07, "formation_energy_eV_per_atom": -0.006, "structure_is_by_analogy": true}], "energy_above_that_mixture_meV_per_atom": 78}, "notes_on_the_results": {"notes": ["No lower state came from starting with parallel or opposed spins. The first, coarse run had moments, which died in the relaxation."]}, "run_times": {"relaxation_and_ground_state": ["The learned potential PET-MAD, first guess at the structure, which DFT may not use (5 atoms): 16 s on 4 vCPUs (AMD EPYC).", "r²SCAN single point, 8 runs: from 4 s (5 atoms, 128 k-points, light settings) to 57 s (10 atoms, 64 k-points, spin-polarised, light settings) on 4 vCPUs, summing to 3.3 min.", "r²SCAN relaxation, 3 runs (5 atoms): from 15 s (150 k-points, spin-polarised, 5 steps) to 46 s (150 k-points, spin-polarised, 6 steps) on 16 vCPUs, summing to 82 s.", "r²SCAN single point with band energies (5 atoms, 180 k-points, bands at 108 k-points): 30 s on 4 vCPUs (Intel Xeon).", "Together these used 38 vCPU-minutes."]}}